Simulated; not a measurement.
{"formula": "Y3BiO6", "space_group": "Cmc2_1", "property": "Bader charges", "method": {"name": "r²SCAN, with Bader's analysis of the density", "program": "our DFT code", "known_error": "In our tests on over 100 crystals, our DFT code's and VASP's mean charges of an element differed by 0.01 e in the median, and by about 0.3 e at most, in perchlorates, where our DFT code's match a calculation with all the electrons."}, "notes": ["Sites are numbered by element in the order of the structure's list, and are given only where an element's atoms differ by 0.05 e or more.", "A Bader charge is not an oxidation state: in a salt it's usually smaller, and in an alloy it also counts how the atoms share the space.", "Our own script averages the atoms' charges, and gives any maximum of the density on a bond between two like atoms of a non-metal or metalloid to those atoms.", "The values leave out spin–orbit coupling.", "The remaining notes are on the crystal's structure and ground state.", "With spin–orbit coupling a gap in r²SCAN is usually too narrow, so it needn't be nearer the real one than the gap without."], "values": {"mean_charges_e": {"Y": 2.23, "Bi": 1.77, "O": -1.41}, "charges_of_unlike_sites_e": {"O1": -1.4, "O2": -1.4, "O3": -1.46, "O4": -1.36}, "mean_basin_volumes_Å3": {"Y": 12.6, "Bi": 19.9, "O": 14.5}}, "structure": {"cell": {"a": 8.876, "b": 11.233, "c": 5.795}, "sites": [["Y", "4a", 0, 0.0999, 0], ["Y", "8b", 0.1956, 0.3942, 0.0501], ["Bi", "4a", 0, 0.3213, 0.5672], ["O", "4a", 0, 0.2788, 0.165], ["O", "4a", 0, 0.4783, 0.8132], ["O", "8b", 0.1629, 0.0196, 0.2705], ["O", "8b", 0.1678, 0.2321, 0.7713]], "relaxed_in": "r²SCAN", "starting_structure": "a calculated one from the Alexandria database"}, "ground_state": {"method": "r²SCAN", "program": "our DFT code", "energy_above_hull_meV_per_atom": 96, "magnetic_order": "none"}, "notes_on_the_results": {"notes": ["The remaining notes are on the crystal's structure and ground state.", "Without spin–orbit coupling, a wide gap in r²SCAN of an oxide of Bi is typically within about 10% of the measured edge of absorption."]}, "run_times": {"this_property": ["Our DFT code, r²SCAN single point with Bader charges (20 atoms, 160 k-points): 44 s on 4 vCPUs (AMD EPYC)."]}}